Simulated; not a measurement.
{"formula": "CsBr", "space_group": "Pm-3m", "property": "relaxed structure and ground state", "method": {"name": "r²SCAN-L", "program": "VASP 6.6.1", "in_general": "The crystal is relaxed with density functional theory in VASP, a plane-wave PAW code, using r²SCAN-L, a meta-GGA functional that takes the density's Laplacian in place of the orbitals' kinetic energy, with spin. DFT starts from a learned potential's guess (PET-MAD or PET-OMat) where that lies near the starting structure, and from the starting structure too where the guess goes far. A few collinear magnetic orders are tried wherever a moment survives, and the relaxation keeps the starting symmetry unless such an order lowers it. All this is at 0 K, for perfectly ordered crystals, without zero-point energy, spin–orbit coupling, a Hubbard U or long-range dispersion forces. VASP gives the energies, forces and stresses, and our own optimiser moves the atoms and the cell, with the stress corrected for the finite cutoff. With moments it converges badly in VASP at these settings. In our tests on 16 small magnets a tenth of its runs failed, and only four crystals had a result after four or more hours on 16 CPUs. Four elements that it doesn't take here converged in it to energies that seem too low by over 0.1 eV per atom, and a compound could do the same.", "caveats": ["In our tests this functional took one or more elements, which it isn't run on, to energies that seem too low by over 0.1 eV per atom. A compound could do the same."]}, "values": {"volume_Å3_per_atom": 39.83, "density_g_per_cm3": 4.44, "formation_energy_eV_per_atom": -1.956, "band_gap_eV": 4.96, "least_direct_gap_eV": 4.97, "magnetic_order": "none"}, "structure": {"cell": {"a": 4.303}, "sites": [["Cs", "1a", 0, 0, 0], ["Br", "1b", 0.5, 0.5, 0.5]], "relaxed_in": "r²SCAN-L", "starting_structure": "a measured one from the Crystallography Open Database", "before_relaxation": {"space_group": "Pm-3m", "cell": {"a": 4.286}, "sites": [["Cs", "1a", 0, 0, 0], ["Br", "1b", 0.5, 0.5, 0.5]]}}, "measured": ["Measured at an unlisted temperature: a = 4.286 Å (Wyckoff, Crystal Structures, volume 1, 1963; COD 9008788). That cell is probably in the old kX units, and so may be 0.2% too short. The relaxed volume is 1.2% larger."], "notes_on_the_results": {"notes": ["Relaxed CsBr: space group Pm-3m, 2 atoms in the primitive cell, 39.83 Å³ per atom, 4.44 g/cm³", "Neighbours: Cs has 8 Br at 3.73 Å [CsBr₈ cube]. Br has 8 Cs at 3.73 Å.", "Formation energy: −1.956 eV per atom, from bcc Cs (space group Im-3m) and solid Br₂ (space group Cmce).", "Magnetism: no moments survive from a start with parallel spins.", "Band gap (r²SCAN-L): 4.96 eV, indirect, from M to Γ. The least direct gap is 4.97 eV, at Γ."]}, "run_times": {"this_calculation": ["The learned potential PET-MAD, first guess at the structure, which DFT may not use (2 atoms): 14 s on 4 vCPUs (Intel Xeon).", "VASP, r²SCAN-L single point (2 atoms, 54 k-points, spin-polarised, light settings): 63 s on 4 vCPUs (AMD EPYC).", "The learned potential PET-OMat, finite-difference Hessian to precondition DFT's relaxation, 2 runs (2 atoms): 9 to 10 s each on 4 vCPUs (AMD EPYC).", "VASP, r²SCAN-L relaxation, 2 runs (2 atoms, 3 steps): 87 s (54 k-points) and 1.7 min (256 k-points) on 4 vCPUs (AMD EPYC).", "VASP, r²SCAN-L single point with band energies (2 atoms, 108 k-points, bands at 60 k-points): 80 s on 4 vCPUs (AMD EPYC).", "Together these used 24 vCPU-minutes."]}}